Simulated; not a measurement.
{"formula": "WB3", "space_group": "P6_3/mmc", "property": "optical response and colour of a metal", "method": {"name": "r²SCAN", "program": "dft", "known_error": "In our tests on 21 metals, its reflectance near 633 nm missed the measured one by 4 percentage points in the median, but by 19 to 28 in copper, TiN and AuAl₂, and in an earlier test by 38 in VN."}, "notes": ["The spectrum is that of independent particles, without local fields or spin–orbit coupling. The free electrons' damping isn't calculated, but taken as 0.1 eV. The transitions between bands are smeared by 0.1 eV, and their lifetimes, which would smooth peaks and dips, are left out.", "A reflectance is a flat surface's at normal incidence, and the colour is that of its mirror reflection in daylight. They and ε are means over polarisations. The film is free-standing and has that mean ε, and the sunlight is AM1.5G. The sphere is far smaller than the wavelength, and a value for a range is a mean over photon energy. The dip is the lowest clear local minimum from 390 to 750 nm, and its place is only rough.", "The lowest plasmon is taken as the first energy at which ε₁ rises through zero with an ε₂ under 2, or under 5 if that zero is sharp."], "values": {"unscreened_plasma_energy_of_free_electrons_eV": 2.94, "least_unscreened_plasma_energy_over_polarisations_eV": 2.57, "polarisation_of_plasmon_and_onset": "along c", "lowest_plasmon_eV": null, "interband_onset_eV": null, "reflectance_percent": {"450 nm": 43, "550 nm": 44, "633 nm": 50, "650 nm": 51}, "permittivity_at_633_nm": {"ε1": 6.7, "ε2": 20}, "dip_in_reflectance": {"wavelength_nm": 490, "reflectance_percent": 40}, "interband_ε2": {"0.5 eV": 12, "0.75 eV": 5.9, "1 eV": 16, "1.25 eV": 20, "1.5 eV": 24, "2 eV": 19, "3 eV": 21, "5 eV": 9.9}, "colour_CIELAB": {"L*": 72, "a*": 6, "b*": 2, "C*": 6}, "sunlight_absorbed_by_an_opaque_piece_percent": 52, "daylight_through_a_10_nm_film_percent": 28, "width_of_hyperbolic_range_eV": 0.04, "absorption_of_a_small_sphere_in_water_um2_per_um3": {"400 to 700 nm": 9.4, "700 to 1350 nm": 3.1}, "mean_interband_ε2_from_800_to_2500_nm": 15}, "structure": {"cell": {"a": 5.182, "c": 6.299}, "sites": [["W", "2b", 0, 0, 0.25], ["W", "2c", "1/3", "2/3", 0.25], ["B", "12i", 0.3347, 0, 0]], "relaxed_in": "r²SCAN", "starting_structure": "a calculated one from the Open Quantum Materials Database"}, "ground_state": {"method": "r²SCAN", "program": "dft", "energy_above_hull_meV_per_atom": 11, "magnetic_order": "none"}, "notes_on_the_results": {"notes": ["The free electrons' plasma energy is 2.94 eV (2.6 across c and 3.6 along c). The plasmon is given for light polarised along c, where the crystal conducts best. That polarisation's ε₁ first rises through zero at 0.76 eV, but with an ε₂ of 6.0 that is too damped to count as a plasmon. That polarisation has no plasmon up to 24 eV.", "Up to 8 eV, the mean ε₂ of the transitions between bands has local peaks of 25 at 1.6 eV and 22 at 3.1 eV. For light polarised along c, the ε₂ of the transitions between bands is already over 1 at 0.3 eV, the lowest energy that is looked at, so no onset is given.", "At 633 nm, depending on the polarisation, it reflects 51% across c and 48% along c, a contrast of 3 points.", "Between 0.5 and 5 eV, a small sphere of it in water absorbs with its most prominent peak at 2.33 eV, where its cross-section for each volume is 11 μm² per μm³ and ε is 6.0 + 14i for the polarisation that absorbs most. By 5 eV that cross-section has risen further, to 39. The sphere's plasmon needs ε₁ near −3.5 and a small ε₂.", "From 6.21 eV to 8 eV, the highest that is looked at, ε₁ is negative for one polarisation and positive for another, and that is the widest of several such stretches. But to count as hyperbolic it has to be larger in size than ε₂ in both, and no such range is 0.05 eV wide. Within that stretch it comes nearest at 7.37 eV, where ε is 1.9 + 7.0i across c and −1.8 + 6.7i along c.", "The remaining notes are on the crystal's structure and ground state.", "The crystal lies 11 meV per atom above another structure of this formula, one built by analogy with a form of MoB₃, in space group R-3m."]}, "run_times": {"this_property": ["r²SCAN single point with independent-particle optics (16 atoms, 567 k-points, 72 empty bands): 34 min on 4 vCPUs (AMD EPYC)."]}}